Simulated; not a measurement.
{"formula": "BaCa2PtO5", "space_group": "Immm", "property": "band gap under pressure", "method": {"name": "r²SCAN, from cells of slightly less and more volume with the shape and atoms relaxed, at 0 K", "program": "dft", "known_error": "In our tests of r²SCAN on nine mostly stiff crystals without moments, the gap's dE/d ln V was on average 1.0 eV from the measured one and its dE/dP 7 meV per GPa, though a soft crystal's error per GPa can be many times that."}, "notes": ["The slopes leave out spin–orbit coupling, which can change them."], "caution": "The crystal's structure or ground state is in some doubt; see the notes after the results.", "structure": {"cell": {"a": 3.919, "b": 5.79, "c": 11.159}, "sites": [["Ba", "2a", 0, 0, 0], ["Ca", "4j", 0.5, 0, 0.2876], ["Pt", "2c", 0.5, 0.5, 0], ["O", "2d", 0.5, 0, 0.5], ["O", "8l", 0, 0.2346, 0.3639]], "relaxed_in": "r²SCAN", "starting_structure": "a calculated one from the Alexandria database"}, "values": {"gap_slope_with_pressure_meV_per_GPa": 16.9, "gap_slope_with_log_volume_eV": -2.18, "least_direct_gap_slope_with_log_volume_eV": -3.79, "hydrostatic_bulk_modulus_GPa": 129}, "ground_state": {"method": "r²SCAN", "program": "dft", "energy_above_hull_meV_per_atom": 33, "band_gap_eV": 0.31, "band_gap_with_spin_orbit_eV": 0.27, "magnetic_order": "none"}, "notes_on_the_results": {"notes": ["With 1% less and more volume (steps of 0.01 in ln V), and the shape and atoms relaxed, the pressure changes by +1.32 and −1.26 GPa, which is a bulk modulus of 129 GPa. Each 1% of volume changes a by 0.29%, b by 0.39% and c by 0.31%.", "The r²SCAN gap changes by +22 meV when squeezed and by −22 meV when stretched, so dE/d ln V is −2.18 eV and dE/dP is 16.9 meV per GPa.", "The least direct gap changes by +38 meV when squeezed and by −38 meV when stretched, so its dE/d ln V is −3.79 eV and its dE/dP is 29.3 meV per GPa.", "The remaining notes are on the crystal's structure and ground state.", "In r²SCAN, a gap as narrow as this crystal's is often half the real one, or less."]}, "run_times": {"this_property": ["r²SCAN relaxation in a fixed cell, 6 runs (9 atoms, 320 k-points): from 5 s (1 step) to 10 s (4 steps) on 16 vCPUs (AMD EPYC), summing to 48 s.", "r²SCAN single point with band energies, 3 runs (9 atoms, 192 k-points, bands at 59 k-points): 17 to 18 s each on 4 vCPUs (AMD EPYC), summing to 53 s.", "Together these used 16 vCPU-minutes."]}}